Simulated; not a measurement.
{"formula": "La4O3N", "space_group": "Pm-3m", "property": "plasma frequency and Fermi velocity", "method": {"name": "r²SCAN", "program": "The DFT code and BoltzTraP2 26.3.1", "known_error": "In our tests on 28 metals, its plasma frequencies missed the measured ones by 13% in the median and were mostly too high, most of all in the magnets Fe and FeSn, at 1.7 and 2.6 times the measured."}, "notes": ["BoltzTraP2 interpolated the bands from 168 irreducible k-points. The sums over the Fermi surface are at 300 K, without spin–orbit coupling. The plasma frequency is Drude's, unscreened. All electrons are taken to have one mean free path λ, which isn't calculated. Correlations that make electrons heavier are left out."], "caution": "The crystal's structure or ground state is in some doubt; see the notes after the results.", "values": {"plasma_frequency_eV": 5.5, "rms_fermi_velocity_1e5_m_per_s": 7.37, "resistivity_times_mean_free_path_1e-16_ohm_m2": 12.2}, "structure": {"cell": {"a": 5.184}, "sites": [["La", "1a", 0, 0, 0], ["La", "3c", 0, 0.5, 0.5], ["O", "3d", 0.5, 0, 0], ["N", "1b", 0.5, 0.5, 0.5]], "relaxed_in": "r²SCAN", "starting_structure": "a calculated one from the Open Quantum Materials Database"}, "ground_state": {"method": "r²SCAN", "program": "dft", "energy_above_hull_meV_per_atom": 16, "magnetic_order": "none"}, "notes_on_the_results": {"notes": ["On their own k-mesh, these sums have 0.37 states per eV and atom at the Fermi level.", "The remaining notes are on the crystal's structure and ground state.", "Another structure of this formula, one built by analogy with a form of La₄CO₃, in space group Cmmm, lies 13 meV per atom below the crystal."]}, "run_times": {"this_property": ["r²SCAN single point with band energies, 3 runs (8 atoms, 500 k-points): from 10 s (bands at 35 k-points) to 14 s (bands at 168 k-points) on 4 vCPUs (AMD EPYC), summing to 35 s.", "r²SCAN single point with band energies, 2 runs (8 atoms, 500 k-points, bands at 320 k-points): 8 to 10 s each on 16 vCPUs (AMD EPYC).", "BoltzTraP2, band interpolation and Boltzmann transport, 3 runs (8 atoms, 4 bands): from 7 s (35 irreducible k-points) to 9 s (168 irreducible k-points) on 4 vCPUs, summing to 24 s.", "Together these used 8.7 vCPU-minutes."]}}